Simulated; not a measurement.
{"formula": "Mn2SnS6", "space_group": "C2/m", "property": "relaxed structure and formation energy", "method": {"name": "r²SCAN+rVV10", "program": "dft", "known_error": "On layered crystals in our tests, it missed measured formation enthalpies by 0.08 eV per atom and volumes by 1.9% on average. Its competing phases and elements may have used any of our builds. Put on one zero, their energies agreed within 0.13 meV per atom in nine of ten, but about one magnetic run in fifty ended in another state."}, "notes": ["A learned potential took the relaxation's first steps, and DFT finished it. No distortion of lower symmetry was looked for, except any that an order of spins or orbitals brings, so the crystal may be unstable against one.", "The values with spin–orbit coupling rest on a further run, with no atom moved and the spins started along c. All the others leave it out.", "The hull is built from a list of measured and predicted phases of these elements, in the same method. Most of those were relaxed by a learned potential and then loosely by DFT, which in a few left the potential's cell as it was.", "In our tests the cohesive energies of 22 transition metals missed by 0.4 eV per atom on average, and a compound carries its elements' errors in proportion.", "A label such as S1 counts that element's sites, in the structure's order.", "Our list of phases has no other structure of this formula, so none was compared.", "Its gap is called direct or indirect in the zone of the magnetic cell, which is twice as large as the crystal's primitive cell and folds its bands.", "Without a U, the gap in r²SCAN+rVV10 of a compound with moments on an open d shell can be several times too narrow.", "r²SCAN+rVV10 can choose the wrong magnetic order, or give one to a crystal that really has none."], "caution": "Some of these results are doubtful; see the notes after them.", "values": {"formation_energy_eV_per_atom": -0.679, "energy_above_hull_meV_per_atom": 28, "cohesive_energy_eV_per_atom": 3.88, "band_gap_eV": 0.76, "gap_is_direct": false, "least_direct_gap_eV": 0.91, "density_g_per_cm3": 3.89, "volume_Å3_per_atom": 19.94, "magnetic_order": "antiferromagnetic", "kind_of_order_is_decided_in_this_method": true, "net_moment_μB_per_formula_unit": 0.0, "formation_energy_with_spin_orbit_eV_per_atom": -0.677, "band_gap_with_spin_orbit_eV": 0.76, "dimensions_of_bonding": 2, "is_polar": false, "nearest_neighbours_Å": {"Mn–S": 2.32, "Sn–S": 2.53}, "neighbours": {"Mn": "6 S (1 at 2.32, 2 at 2.36 and 3 at 2.38 Å) [MnS₆ octahedron, angles 85 to 95°]", "Sn": "6 S (4 at 2.53 and 2 at 2.56 Å) [SnS₆ octahedron, angles 85 to 95°]", "S1": "3 Mn (1 at 2.32 and 2 at 2.36 Å)", "S2": "2 Mn at 2.38 Å and 1 Sn at 2.56 Å", "S3": "1 Mn at 2.38 Å and 2 Sn at 2.53 Å"}, "shortest_distances_of_other_pairs_Å": {"Mn–Mn": 3.38, "Sn–Sn": 3.48, "Mn–Sn": 3.51}, "lowest_mixture_of_other_formulas": [{"formula": "MnS2", "space_group": "P-3m1", "share_of_atoms": 0.667, "formation_energy_eV_per_atom": -0.8, "structure_is_by_analogy": true}, {"formula": "SnS2", "space_group": "P-3m1", "share_of_atoms": 0.333, "formation_energy_eV_per_atom": -0.521, "structure_is_from": "the Materials Project"}], "energy_above_that_mixture_meV_per_atom": 28}, "structure": {"cell": {"a": 13.09, "b": 3.481, "c": 8.176, "beta": 105.53}, "sites": [["Mn", "4i", 0.3286, 0, 0.6633], ["Sn", "2a", 0, 0, 0], ["S", "4i", 0.1499, 0, 0.5193], ["S", "4i", 0.1981, 0, 0.1547], ["S", "4i", 0.5156, 0, 0.784]], "relaxed_in": "r²SCAN+rVV10", "before_relaxation": {"source": "a calculated one from the Alexandria database", "space_group": "C2/m", "cell": {"a": 15.602, "b": 3.492, "c": 8, "beta": 110.05}, "sites": [["Mn", "4i", 0.3286, 0, 0.6625], ["Sn", "2a", 0, 0, 0], ["S", "4i", 0.1707, 0, 0.5361], ["S", "4i", 0.1764, 0, 0.1401], ["S", "4i", 0.4919, 0, 0.763]]}}, "notes_on_the_results": {"notes": ["The crystal's relaxation moved far from the starting structure.", "Through its 6 S, Mn shares edges with 4 Mn and 2 Sn. Through its 6 S, Sn shares edges with 4 Mn and 2 Sn.", "The strongest bonds, judged by their lengths, form layers, and the shortest contact between those is S–S at 3.58 Å.", "The formation energy is relative to antiferromagnetic δ-Mn (lower in r²SCAN+rVV10 than its usual form), grey Sn and orthorhombic S₈."]}, "run_times": {"relaxation_and_ground_state": ["The learned potential PET-OMat, first guess at the structure, which DFT may not use (9 atoms): 9 s on 4 vCPUs (AMD EPYC).", "r²SCAN+rVV10 single point (9 atoms, 60 k-points, spin-polarised): 16 s on 4 vCPUs (AMD EPYC).", "r²SCAN+rVV10 single point, 23 runs (spin-polarised): from 6 s (9 atoms, 120 k-points, light settings) to 21 s (18 atoms, 144 k-points, light settings) on 16 vCPUs, summing to 4.1 min.", "r²SCAN+rVV10 relaxation, 5 runs (spin-polarised): from 10 s (9 atoms, 120 k-points, 3 steps) to 29 s (18 atoms, 144 k-points, 4 steps) on 16 vCPUs (AMD EPYC), summing to 95 s.", "r²SCAN+rVV10 single point with band energies, 4 runs (18 atoms, spin-polarised): from 12 s (40 k-points, bands at 13 k-points) to 44 s (144 k-points, bands at 148 k-points) on 16 vCPUs (AMD EPYC), summing to 1.7 min.", "r²SCAN+rVV10+SOC single point with band energies (18 atoms, 40 k-points, bands at 13 k-points): 2.4 min on 16 vCPUs (AMD EPYC).", "Together these used 2.6 vCPU-hours."]}}